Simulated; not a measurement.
{"formula": "Ba8NiAg2", "space_group": "C2/m", "property": "magnetic ground state among collinear orders", "method": {"name": "r²SCAN+rVV10", "program": "dft", "known_error": "On metals of V to Ni other than oxides and halides in our tests, it told rightly whether a magnet has a net moment or is an antiferromagnet in 82 of 96, made strong magnets' net moments 14% too large on average, and gave moments to 13 of 22 that have no magnetic order. Its competing phases and elements may have used any of our builds. Put on one zero, their energies agreed within 0.13 meV per atom in nine of ten, but about one magnetic run in fifty ended in another state."}, "notes": ["The moments are spins alone, and a site's is that within a sphere whose radius is about 0.4 of its atom's shortest bond.", "A label such as Ba2 counts that element's sites, in the structure's order.", "r²SCAN+rVV10 can give a metal moments that are too large, or that the real one lacks, and can choose the wrong order."], "caution": "Some of these results are doubtful; see the notes after them.", "values": {"magnetic_order": "ferromagnetic", "kind_of_order_is_decided_in_this_method": false, "net_moment_μB_per_formula_unit": 0.24, "magnetisation_T": 0.005, "site_moments_μB": {"Ba2": 0.04, "Ni": 0.05}, "spin_polarisation_at_fermi_level_percent": -21, "list_of_orders": [{"order": "parallel spins", "energy_meV_per_magnetic_atom": 0}, {"order": "no moments", "energy_meV_per_magnetic_atom": 183}]}, "structure": {"cell": {"a": 15.22, "b": 8.368, "c": 8.531, "beta": 91.14}, "sites": [["Ba", "4i", 0.1995, 0, 0.8969], ["Ba", "4i", 0.2951, 0, 0.4032], ["Ba", "8j", 0.0381, 0.2467, 0.2412], ["Ni", "2a", 0, 0, 0], ["Ag", "4i", 0.0917, 0, 0.5452]], "relaxed_in": "r²SCAN+rVV10", "starting_structure": "a calculated one from the Alexandria database"}, "ground_state": {"method": "r²SCAN+rVV10", "program": "dft", "energy_above_hull_meV_per_atom": 51}, "notes_on_the_results": {"notes": ["By their coarse meshes of k-points, the list's energies can be several meV off.", "The polarisation is averaged over about 0.1 eV, and is negative since it favours the minority spin.", "The magnetic order is undecided, since no order with opposed spins was tried. The values are for parallel spins.", "This is the lowest state found from two collinear starts. The list's distances and energies, per Ni, are from rougher runs with fewer k-points, on the structure relaxed from parallel spins. With the two compared states relaxed and with the full k-points, the best other state lies 176 meV per Ni higher. Most of the moment lies outside the spheres of the atoms that count as magnetic, so these energies aren't couplings between those atoms' spins."]}}